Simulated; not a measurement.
{"formula": "C6H6CuN8O4", "space_group": "P2_1/c", "property": "magnetic ground state among collinear orders", "method": {"name": "r²SCAN+rVV10", "program": "dft", "known_error": "On insulators without a U in our tests, it told rightly whether a magnet has a net moment or is an antiferromagnet in 124 of 135, missed measured ordered moments by 0.4 μB on average, and gave an order to 9 of 22 that really have none. Its competing phases and elements may have used one too. Put on one zero, their energies agreed within 0.13 meV per atom in nine of ten, but about one magnetic run in fifty ended in another state."}, "notes": ["The moments are spins alone, and a site's is that within a sphere whose radius is about 0.4 of its atom's shortest bond.", "A label such as O2 counts that element's sites, in the structure's order.", "This is the lowest state found from seven collinear starts.", "Without a U, the gap in r²SCAN+rVV10 of a compound with moments on an open d shell can be several times too narrow."], "caution": "Some of these results are doubtful; see the notes after them.", "values": {"magnetic_order": "ferromagnetic", "kind_of_order_is_decided_in_this_method": false, "net_moment_μB_per_formula_unit": 1.0, "magnetisation_T": 0.047, "site_moments_μB": {"Cu": 0.66, "O2": 0.07, "N2": 0.05}}, "structure": {"cell": {"a": 4.682, "b": 11.796, "c": 9.11, "beta": 101.73}, "sites": [["Cu", "2a", 0, 0, 0], ["C", "4e", 0.1835, 0.2188, 0.0435], ["C", "4e", 0.3212, 0.1718, 0.4986], ["C", "4e", 0.3282, 0.6119, 0.7704], ["O", "4e", 0.0827, 0.2154, 0.1582], ["O", "4e", 0.1822, 0.1385, 0.9498], ["N", "4e", 0.2768, 0.0108, 0.6654], ["N", "4e", 0.3237, 0.5303, 0.6709], ["N", "4e", 0.4271, 0.1001, 0.6273], ["N", "4e", 0.4294, 0.5309, 0.2868], ["H", "4e", 0.1612, 0.6752, 0.7738], ["H", "4e", 0.1579, 0.1246, 0.4194], ["H", "4e", 0.5019, 0.1917, 0.4443]], "relaxed_in": "r²SCAN+rVV10", "starting_structure": "a measured one from the Crystallography Open Database"}, "ground_state": {"method": "r²SCAN+rVV10", "program": "dft", "energy_above_hull_meV_per_atom": 303}, "notes_on_the_results": {"notes": ["The lowest orders that were compared lie within 1 meV per magnetic atom of each other, so in this method the crystal would order only below about 10 K, if at all, unless other pairs of spins couple more strongly.", "Its volume ends 6% smaller than in the measured structure from which it began. The calculation leaves out thermal and zero-point expansion.", "The magnetic order is undecided, since the lowest states are too close to rank with confidence. One of them has opposed spins and no net moment, and the values are for another."]}}